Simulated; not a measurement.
{"material": "amorphous SiO₂/largely crystalline HfO₂ with an oxide layer of 50% Ba and 50% Nb", "family": "dipole layers between amorphous silica and largely crystalline hafnia", "design": {"dopant": "Ba", "codopant": "Nb", "share": 50}, "added_cations_1e14_per_cm2": {"Ba": 3.63, "Nb": 3.63}, "method": "Learned potentials made this structure. NEP89 quenched the two films, and PET-MAD relaxed them, and then, with every mass set to 25 u, melted the middle of the stack at 5000 K, held it at 3200 K for 4.5 ps, cooled it to 1400 K in 9 ps and then to 100 K, and relaxed it. r²SCAN at 500 eV (PAW, Γ point, dipole correction) then relaxed it for up to 12 steps, towards 0.12 eV/Å. Atoms tagged 0 stayed where the potentials put them, and those tagged 2 moved as one body. The undoped stacks' and crystalline oxides' values were calculated beforehand in the DFT code, with the same PAW files. A threshold shift is the vacuum step of a blank, which is the same stack with a layer of HfO₂, less this stack's.", "check_against_measurements": "This method missed its check: for six elements, differences between mean shifts were 0.32 V off, where 0.25 was allowed and predicting no change gives 0.44. That supports a large change's direction, and not its size. The other quantities are unchecked. No measured shift was compared for Ba. No measured shift was compared for Nb.", "limits": "There is no silicon channel, gate metal or fixed charge, and the layer was put at the interface by hand. The potentials have no explicit long-range electrostatics. PET-MAD's energies favour large dipoles more than r²SCAN's do, so it probably exaggerates differences between layers. The slab's free faces can set its gap. The melt's height is fixed by an assumed volume for each oxide, which the added thickness mostly repeats.", "note": "This is one small glass. Its step scatters from glass to glass by 0.6 to 1.2 V, depending on the layer, so only the mean of many is a prediction. A state's shares are as the DFT code divides it among the atoms, and another division would give other shares.", "zero_of_the_shifts": "The blank only adds HfO₂ to HfO₂, which should shift nothing, yet its vacuum step lies 0.26 ± 0.05 V from that of the stack with no layer, for an unknown cause. So the zero of these shifts is unsure by about that much, and those from the blank were mostly more negative than the measured ones.", "threshold_shift_of_all_cells_V": {"mean": -0.804, "standard_error": 0.074, "cells": 128, "mean_from_the_stack_with_no_layer": -0.539}, "r2SCAN": {"vacuum_step_hafnia_less_silica_eV": -0.012, "slab_gap_eV": 2.568, "highest_filled_state_shares": {"Si": 0.0, "O": 0.94, "Hf": 0.06, "Nb": 0.0, "Ba": 0.0}, "lowest_empty_state_shares": {"Si": 0.01, "O": 0.32, "Hf": 0.04, "Nb": 0.63, "Ba": 0.0}, "threshold_shift_V": -2.01, "largest_force_left_eV_per_angstrom": 0.109, "dopants": {"Ba": {"effective_coordination_number": 5.81, "oxygen_bond_angstrom": 2.719, "share_of_its_oxygens_on_Si": 0.65, "share_of_its_oxygens_on_Hf": 0.15}, "Nb": {"effective_coordination_number": 4.54, "oxygen_bond_angstrom": 1.909, "share_of_its_oxygens_on_Si": 0.12, "share_of_its_oxygens_on_Hf": 0.5}}, "Si_O_Si_bridges": 44, "oxygens_on_one_Si": 8, "O_O_bonds": 0}, "structure_from_the_learned_potentials": {"cell_angstrom": [10.5, 10.5, 30.0], "elements": "Si O Si O Si O Si Si O O O Si O Si O O O Si O O O O Si O Si O O O O Si O O O O O O Si Si Si Si Si O O O O O Si O O O O O O O O O Si O O O Si Si O O O Si O Si O O Si Si O O Hf Hf O O Hf O Hf O O O O Hf Hf O Hf O Hf O O Hf O O O O O Hf O Hf O O O O Hf O O O O Hf O O Hf O O Hf Hf O O Hf O Hf Hf O Hf O O O Hf O O O Hf O O O O O O Hf Hf O Nb Nb O Ba Ba O Ba Nb O O Nb O O O Ba O O O O O O O", "tags": "0101000011111101111111011001100100101110100001111000001000010100110100101212211221211221122211122111212111112212111122111222121212212212221212221111111111111111111111", "positions_angstrom": [[3.743, 9.258, 7.412], [5.048, 3.705, 11.065], [0.996, 9.025, 6.571], [4.578, 1.243, 11.036], [5.669, 6.847, 7.578], [3.729, 0.395, 7.626], [1.188, 6.043, 6.251], [9.689, 3.949, 6.02], [6.885, 0.008, 15.316], [5.025, 6.019, 12.077], [8.612, 2.441, 13.028], [8.76, 1.086, 9.505], [1.166, 7.68, 10.423], [1.535, 4.003, 11.008], [6.398, 7.084, 9.003], [0.278, 6.682, 12.864], [4.953, 1.359, 13.842], [6.031, 4.797, 11.708], [0.494, 4.636, 9.961], [8.576, 10.289, 10.374], [6.866, 2.63, 15.101], [0.504, 3.385, 12.11], [3.985, 4.706, 6.373], [6.739, 7.242, 14.791], [4.331, 0.574, 12.535], [5.349, 4.508, 5.447], [6.988, 3.467, 7.281], [9.129, 2.371, 10.47], [2.7, 0.622, 12.7], [10.188, 5.199, 8.686], [9.614, 4.097, 7.647], [0.073, 0.887, 12.132], [8.946, 6.193, 8.97], [3.477, 3.138, 6.611], [2.504, 4.988, 11.84], [4.702, 2.614, 8.693], [7.763, 3.445, 13.98], [1.273, 7.612, 12.07], [4.198, 2.635, 10.251], [4.295, 1.884, 7.308], [9.798, 2.289, 11.943], [2.595, 9.152, 6.263], [4.532, 5.652, 7.623], [8.241, 4.316, 5.315], [0.747, 9.041, 8.181], [2.584, 2.934, 10.328], [3.5, 5.994, 12.665], [7.839, 7.629, 11.058], [0.961, 9.131, 12.635], [8.18, 1.117, 6.276], [0.695, 7.567, 5.904], [9.844, 1.242, 8.286], [0.072, 10.287, 6.082], [0.232, 5.026, 5.434], [1.782, 10.217, 10.375], [2.716, 5.594, 5.848], [6.854, 4.629, 6.129], [5.634, 1.477, 6.496], [7.288, 1.22, 8.687], [6.751, 4.287, 13.055], [9.772, 1.103, 6.634], [5.911, 1.309, 15.17], [5.046, 8.304, 7.076], [3.22, 8.6, 8.805], [7.148, 5.126, 10.596], [7.677, 6.523, 9.952], [6.85, 6.189, 6.639], [1.708, 8.863, 9.462], [0.929, 5.877, 7.862], [10.278, 2.436, 5.836], [1.405, 0.025, 11.931], [7.044, 1.832, 7.191], [6.817, 6.779, 18.76], [3.035, 3.07, 22.673], [5.623, 1.419, 19.103], [1.786, 6.562, 24.259], [5.889, 4.817, 24.683], [1.856, 4.461, 19.901], [3.08, 10.301, 20.49], [0.639, 4.813, 24.685], [1.786, 3.065, 24.259], [1.71, 1.555, 20.688], [8.284, 3.064, 22.673], [6.561, 8.084, 20.831], [6.81, 1.635, 20.579], [9.698, 8.313, 23.155], [7.036, 3.065, 24.26], [2.303, 0.388, 15.725], [3.168, 3.02, 20.507], [0.642, 8.313, 24.679], [4.448, 8.317, 23.155], [5.563, 10.066, 22.869], [4.111, 4.769, 21.13], [5.949, 4.831, 18.792], [9.784, 10.018, 15.344], [0.641, 1.315, 24.682], [8.283, 6.568, 22.672], [9.499, 1.429, 20.992], [8.325, 8.331, 16.823], [10.379, 8.364, 19.315], [3.082, 4.818, 24.631], [7.974, 6.7, 20.594], [0.312, 6.561, 22.869], [9.027, 1.617, 16.608], [4.309, 6.299, 19.061], [1.296, 6.885, 19.415], [5.323, 8.096, 19.323], [9.498, 8.207, 21.005], [0.314, 3.065, 22.869], [3.032, 10.064, 22.671], [5.399, 8.009, 17.068], [9.699, 4.813, 23.156], [1.012, 1.621, 17.535], [6.996, 4.823, 20.472], [0.198, 1.165, 19.435], [9.295, 6.665, 18.966], [8.333, 1.318, 24.631], [1.785, 10.063, 24.256], [8.533, 3.603, 16.946], [4.663, 3.318, 19.062], [9.641, 10.079, 18.375], [9.699, 1.316, 23.155], [5.89, 1.315, 24.684], [7.034, 6.566, 24.258], [8.201, 2.992, 20.541], [3.083, 8.315, 24.63], [2.927, 6.295, 20.512], [3.083, 1.317, 24.624], [4.729, 10.011, 19.236], [8.33, 4.816, 24.628], [4.448, 4.816, 23.156], [9.518, 4.884, 20.95], [8.334, 8.316, 24.631], [8.283, 10.067, 22.674], [0.05, 5.04, 19.177], [5.562, 3.066, 22.87], [3.033, 6.566, 22.672], [5.891, 8.318, 24.682], [4.324, 1.36, 21.042], [0.31, 10.064, 22.869], [3.278, 1.406, 18.781], [4.451, 1.315, 23.153], [7.037, 10.065, 24.26], [5.562, 6.567, 22.868], [0.403, 0.96, 15.771], [3.047, 1.736, 16.923], [1.33, 9.765, 19.656], [4.274, 8.395, 14.674], [0.984, 4.81, 14.745], [7.147, 3.089, 18.446], [8.746, 8.508, 13.233], [8.245, 10.284, 16.848], [4.977, 1.403, 16.518], [5.011, 9.643, 12.509], [6.93, 7.075, 16.578], [2.893, 7.481, 12.316], [3.406, 5.863, 14.238], [2.805, 3.38, 16.382], [6.199, 9.511, 10.194], [6.936, 5.108, 16.917], [3.708, 8.249, 20.79], [0.441, 2.26, 14.608], [8.74, 4.252, 14.96], [10.119, 4.755, 17.212], [6.987, 0.241, 18.05], [9.687, 3.049, 19.025]]}, "structure_after_r2SCAN": {"cell_angstrom": [10.5, 10.5, 30.0], "elements": "Si O Si O Si O Si Si O O O Si O Si O O O Si O O O O Si O Si O O O O Si O O O O O O Si Si Si Si Si O O O O O Si O O O O O O O O O Si O O O Si Si O O O Si O Si O O Si Si O O Hf Hf O O Hf O Hf O O O O Hf Hf O Hf O Hf O O Hf O O O O O Hf O Hf O O O O Hf O O O O Hf O O Hf O O Hf Hf O O Hf O Hf Hf O Hf O O O Hf O O O Hf O O O O O O Hf Hf O Nb Nb O Ba Ba O Ba Nb O O Nb O O O Ba O O O O O O O", "tags": "0101000011111101111111011001100100101110100001111000001000010100110100101212211221211221122211122111212111112212111122111222121212212212221212221111111111111111111111", "positions_angstrom": [[3.743, 9.258, 7.412], [5.059, 3.644, 11.084], [0.996, 9.025, 6.571], [4.546, 1.193, 10.976], [5.669, 6.847, 7.578], [3.729, 0.395, 7.626], [1.188, 6.043, 6.251], [9.689, 3.949, 6.02], [6.937, 0.013, 15.164], [5.015, 6.007, 11.988], [8.584, 2.405, 12.959], [8.758, 1.083, 9.501], [1.151, 7.667, 10.4], [1.539, 4.0, 10.996], [6.398, 7.084, 9.003], [0.288, 6.665, 12.845], [4.99, 1.382, 13.736], [6.027, 4.78, 11.671], [0.505, 4.634, 9.945], [8.591, 10.28, 10.359], [6.878, 2.638, 15.032], [0.495, 3.384, 12.08], [3.985, 4.706, 6.373], [6.63, 7.184, 14.68], [4.32, 0.554, 12.491], [5.349, 4.508, 5.447], [6.988, 3.467, 7.281], [9.126, 2.378, 10.438], [2.693, 0.621, 12.674], [10.188, 5.199, 8.686], [9.614, 4.097, 7.647], [0.078, 0.882, 12.068], [8.946, 6.193, 8.97], [3.477, 3.138, 6.611], [2.506, 4.98, 11.825], [4.702, 2.614, 8.693], [7.78, 3.442, 13.914], [1.267, 7.605, 12.048], [4.191, 2.612, 10.246], [4.295, 1.884, 7.308], [9.8, 2.281, 11.91], [2.595, 9.152, 6.263], [4.532, 5.652, 7.623], [8.241, 4.316, 5.315], [0.747, 9.041, 8.181], [2.584, 2.932, 10.311], [3.51, 6.006, 12.619], [7.831, 7.601, 11.057], [0.962, 9.122, 12.612], [8.18, 1.117, 6.276], [0.695, 7.567, 5.904], [9.844, 1.242, 8.286], [0.072, 10.287, 6.082], [0.232, 5.026, 5.434], [1.791, 10.207, 10.356], [2.716, 5.594, 5.848], [6.854, 4.629, 6.129], [5.634, 1.477, 6.496], [7.288, 1.22, 8.687], [6.78, 4.325, 13.015], [9.772, 1.103, 6.634], [5.944, 1.302, 15.066], [5.046, 8.304, 7.076], [3.22, 8.6, 8.805], [7.128, 5.096, 10.539], [7.671, 6.504, 9.945], [6.85, 6.189, 6.639], [1.708, 8.852, 9.46], [0.929, 5.877, 7.862], [10.278, 2.436, 5.836], [1.403, 0.012, 11.909], [7.044, 1.832, 7.191], [6.834, 6.738, 18.61], [3.068, 3.036, 22.519], [5.658, 1.378, 18.976], [1.819, 6.528, 24.106], [5.922, 4.783, 24.529], [1.902, 4.427, 19.738], [3.103, 10.268, 20.346], [0.672, 4.779, 24.532], [1.82, 3.03, 24.106], [1.735, 1.515, 20.532], [8.317, 3.03, 22.52], [6.597, 8.055, 20.683], [6.845, 1.598, 20.444], [9.731, 8.278, 23.001], [7.069, 3.031, 24.106], [2.35, 0.336, 15.626], [3.197, 2.986, 20.364], [0.675, 8.279, 24.526], [4.482, 8.282, 23.001], [5.596, 10.032, 22.716], [4.154, 4.731, 20.968], [5.973, 4.789, 18.67], [9.836, 9.973, 15.211], [0.674, 1.281, 24.528], [8.316, 6.534, 22.519], [9.529, 1.394, 20.831], [8.328, 8.288, 16.578], [10.415, 8.314, 19.163], [3.115, 4.784, 24.478], [8.003, 6.674, 20.447], [0.345, 6.527, 22.716], [9.061, 1.571, 16.48], [4.335, 6.254, 18.908], [1.327, 6.84, 19.258], [5.343, 8.065, 19.194], [9.543, 8.169, 20.849], [0.347, 3.031, 22.715], [3.066, 10.03, 22.518], [5.401, 8.011, 16.969], [9.732, 4.779, 23.002], [1.045, 1.607, 17.403], [7.034, 4.792, 20.332], [0.23, 1.119, 19.299], [9.314, 6.637, 18.802], [8.366, 1.284, 24.477], [1.818, 10.029, 24.103], [8.583, 3.559, 16.851], [4.687, 3.268, 18.904], [9.687, 10.02, 18.186], [9.732, 1.281, 23.002], [5.924, 1.281, 24.531], [7.068, 6.532, 24.104], [8.231, 2.956, 20.398], [3.116, 8.281, 24.476], [2.962, 6.25, 20.364], [3.116, 1.282, 24.471], [4.763, 9.978, 19.106], [8.363, 4.782, 24.474], [4.482, 4.782, 23.002], [9.563, 4.845, 20.796], [8.367, 8.281, 24.478], [8.316, 10.032, 22.52], [0.092, 5.017, 19.045], [5.596, 3.031, 22.717], [3.067, 6.531, 22.519], [5.925, 8.284, 24.528], [4.353, 1.331, 20.886], [0.343, 10.03, 22.716], [3.298, 1.348, 18.651], [4.484, 1.281, 23.0], [7.07, 10.031, 24.107], [5.595, 6.533, 22.714], [0.446, 0.91, 15.657], [3.075, 1.711, 16.815], [1.352, 9.724, 19.516], [4.187, 8.417, 14.679], [1.044, 4.751, 14.702], [7.176, 3.057, 18.315], [8.711, 8.423, 13.282], [8.279, 10.243, 16.705], [5.005, 1.356, 16.399], [4.977, 9.615, 12.48], [6.907, 7.032, 16.457], [2.891, 7.481, 12.254], [3.431, 5.891, 14.19], [2.84, 3.358, 16.266], [6.218, 9.492, 10.213], [6.983, 5.074, 16.792], [3.733, 8.204, 20.63], [0.482, 2.21, 14.494], [8.801, 4.222, 14.863], [10.174, 4.728, 17.081], [7.028, 0.188, 17.914], [9.704, 3.014, 18.864]]}, "run_times": ["melt and quench of 2 cells with the learned potential PET-MAD, 64 runs (166 atoms): 2,887 to 5,037 s each on 4 vCPUs (AMD EPYC, Intel Xeon).", "r²SCAN relaxation, 128 runs (166 atoms): 111 to 1,310 s each on 16 vCPUs (AMD EPYC, Intel Xeon).", "HSE06 single point, 4 runs (166 atoms): 377 to 458 s each on 16 vCPUs (AMD EPYC)."]}